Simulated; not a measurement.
{"formula": "Zn2AsBr", "space_group": "I-42d", "property": "effective masses", "method": {"name": "r²SCAN+rVV10 without spin–orbit coupling or phonons, as the bare bands' conductivity masses, averaged over each edge's carriers at 300 K", "program": "The DFT code and BoltzTraP2 26.3.1", "known_error": "In our tests against HSE06 with spin–orbit coupling, r²SCAN's mean masses were 8% off for the electrons of 12 semiconductors and 13% off for the holes of nine, which were mostly too light."}, "notes": ["A carrier's mass is the harmonic mean over directions.", "The distance to the next band is the least at one k-point, among the states within 0.1 eV of the edge.", "Coordinates of k are in the reciprocal axes of the conventional cell.", "The remaining notes are on the crystal's structure and ground state.", "The gap in r²SCAN+rVV10 is typically 20 to 30% too narrow, by our tests."], "structure": {"cell": {"a": 5.756, "c": 11.805}, "sites": [["Zn", "8d", 0.1973, 0.25, 0.125], ["As", "4a", 0, 0, 0], ["Br", "4b", 0, 0, 0.5]], "relaxed_in": "r²SCAN+rVV10", "starting_structure": "a calculated one from the Alexandria database"}, "values": {"electron_mass_mₑ": 0.15, "electron_masses_by_direction_mₑ": {"in the ab plane": 0.15, "along c": 0.16}, "electron_density_of_states_mass_mₑ": 0.14, "effective_density_of_conduction_states_at_300_K_per_cm3": 1.4e+18, "conduction_bottom_at": "Γ", "distance_to_the_next_conduction_band_eV": 1.24, "hole_mass_mₑ": 0.77, "hole_masses_by_direction_mₑ": {"in the ab plane": 0.71, "along c": 0.95}, "hole_density_of_states_mass_mₑ": 2.7, "effective_density_of_valence_states_at_300_K_per_cm3": 1.1e+20, "valence_top_at": "near k = (0.29, 0.29, 0)", "distance_to_the_next_valence_band_eV": 0.0}, "ground_state": {"method": "r²SCAN+rVV10", "program": "dft", "energy_above_hull_meV_per_atom": 17, "magnetic_order": "none"}, "run_times": {"this_property": ["r²SCAN+rVV10 single point with band energies, 2 runs (8 atoms, 75 k-points): 8 s (bands at 1 k-point) and 16 s (bands at 30 k-points) on 4 vCPUs (Intel Xeon).", "r²SCAN+rVV10 single point with band energies, 5 runs (8 atoms, 75 k-points): from 7 s (bands at 320 k-points) to 21 s (bands at 174 k-points) on 16 vCPUs, summing to 68 s.", "BoltzTraP2, band interpolation and Boltzmann transport (8 atoms, 4 bands, 681 irreducible k-points): 14 s on 4 vCPUs (AMD EPYC).", "Together these used 21 vCPU-minutes."]}}